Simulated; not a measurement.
{"formula": "LiAgRhF6", "space_group": "P-31c", "property": "band gap", "method": {"name": "HSE06, without phonons or spin–orbit coupling", "program": "dft", "known_error": "In our one test on a magnet of a 4d or 5d metal HSE06's gap was about 2 eV wider than the measured one, and in 44 magnetic insulators of 3d metals it missed by 0.7 eV on average."}, "notes": ["The least direct gap is taken within one spin.", "HSE06's band edges were sought on its k-mesh, at points where the ground state's bands lie at or near their edges, and where its own levels pointed to a narrower gap. So a place that symmetry doesn't fix is usually taken from those bands, and is only rough.", "An atomic sphere holds only a third to three quarters of a 4d or 5d ion's spin.", "Coordinates of k are in the reciprocal axes of the conventional cell.", "The remaining notes are on the crystal's structure and ground state.", "Without a U, r²SCAN can turn an insulating oxide or halide with moments into a metal.", "r²SCAN can give a metal moments that are too large, or that the real one lacks, and can choose the wrong order."], "caution": "Some of these results are doubtful; see the notes after them.", "structure": {"cell": {"a": 5.168, "c": 9.814}, "sites": [["Li", "2c", "1/3", "2/3", 0.25], ["Ag", "2b", 0, 0, 0], ["Rh", "2d", "2/3", "1/3", 0.25], ["F", "12i", 0.0109, 0.3657, 0.6398]], "relaxed_in": "r²SCAN", "starting_structure": "a calculated one from the Alexandria database"}, "values": {"band_gap_eV": 0.54, "gap_type": "indirect, but nearly direct", "valence_top_at": "near k = (0.26, 0, 0.48)", "conduction_bottom_at": "near k = (0.39, 0, 0.48)", "least_direct_gap_eV": 0.56, "least_direct_gap_at": "near k = (0.32, 0, 0.48)", "sizes_of_the_largest_moments_within_atomic_spheres_μB": {"Rh": 0.51, "Ag": 0.15}}, "ground_state": {"method": "r²SCAN", "program": "dft", "energy_above_hull_meV_per_atom": 0, "band_gap_eV": 0.0, "magnetic_order": "ferromagnetic"}, "notes_on_the_results": {"notes": ["At their nearest, the two edges' k-points lie 0.19 Å⁻¹ apart.", "Both edges belong to the minority spin.", "HSE06's state is the lower of two that were found with the d or f orbitals filled differently, by 16 meV per atom.", "The structure was relaxed as a metal's, since r²SCAN leaves it no gap.", "The remaining notes are on the crystal's structure and ground state.", "The Ag and Rh ions lie on a symmetry axis and, by a rough count from the net moment, may have their d level partly filled, and no run started from a Jahn–Teller distortion that alternates from ion to ion. So r²SCAN could have missed a gap that needs such a distortion, or an order of the orbitals or charges.", "The ground state leaves out spin–orbit coupling, which is strong on Rh, and can change or remove the moments, and with them the order and any gap."]}, "run_times": {"this_property": ["HSE06 single point with band energies (18 atoms, 75 k-points, bands at 13 k-points, spin-polarised): 13 min on 16 vCPUs (Intel Xeon).", "PBEsol+U single point, 7 runs (18 atoms, 12 k-points, spin-polarised): 11 to 23 s each on 4 vCPUs (Intel Xeon), summing to 2.1 min.", "PBEsol+U search for the lowest filling of the orbitals (18 atoms, 12 k-points, spin-polarised, light settings): 5.7 min on 4 vCPUs (Intel Xeon).", "PBEsol+U single point (18 atoms, 12 k-points, spin-polarised): 21 s on 4 vCPUs (Intel Xeon).", "HSE06 single point with band energies, 3 runs (18 atoms, 75 k-points, spin-polarised): from 3.4 min (bands at 18 k-points) to 7.1 min (bands at 13 k-points) on 16 vCPUs, summing to 17 min.", "Together these used 8.4 vCPU-hours."]}}